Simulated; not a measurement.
{"formula": "GdTa3O9", "space_group": "P-1", "property": "altermagnetism and spin splitting", "method": {"name": "r²SCAN", "program": "dft", "known_error": "Its classing of a given order agreed with a second analysis for all 137 antiferromagnets in our tests, so it is as sure as the calculated order and structure."}, "notes": ["These values belong to the calculated collinear order, which may well not be the real one, and another order would have others.", "The values leave out spin–orbit coupling.", "The remaining notes are on the crystal's structure and ground state.", "In a wide-gap oxide of Ti, V, Nb, Ta, Mo or W, the gap in r²SCAN is typically 0 to 15% below the measured edge of absorption, by our tests.", "r²SCAN can choose the wrong magnetic order, or give one to a crystal that really has none."], "caution": "The crystal's structure or ground state is in some doubt; see the notes after the results.", "values": {"is_altermagnet": false, "largest_spin_moment_within_a_sphere_μB": 6.87}, "structure": {"cell": {"a": 5.456, "b": 9.475, "c": 13.514, "alpha": 89.17, "beta": 90.29, "gamma": 89.99}, "sites": [["Gd", "2i", 0.2519, 0.0828, 0.4196], ["Gd", "2i", 0.2545, 0.4196, 0.0784], ["Ta", "2i", 0.2478, 0.4197, 0.3312], ["Ta", "2i", 0.245, 0.0796, 0.1698], ["Ta", "2i", 0.2529, 0.0899, 0.6701], ["Ta", "2i", 0.2554, 0.731, 0.4993], ["Ta", "2i", 0.2564, 0.7684, -0.0001], ["Ta", "2i", 0.249, 0.4111, 0.829], ["O", "2i", 0.0224, 0.6269, 0.0701], ["O", "2i", 0.0229, 0.876, 0.4309], ["O", "2i", 0.0354, 0.2067, 0.0886], ["O", "2i", -0.0204, 0.0311, 0.2647], ["O", "2i", 0.0373, 0.2978, 0.4152], ["O", "2i", -0.0124, 0.4633, 0.2315], ["O", "2i", 0.3252, 0.9254, 0.5732], ["O", "2i", 0.1853, 0.5868, 0.4087], ["O", "2i", 0.1868, 0.9176, 0.0858], ["O", "2i", 0.1925, 0.2537, 0.7471], ["O", "2i", 0.3227, 0.5712, 0.931], ["O", "2i", 0.3024, 0.243, 0.257], ["O", "2i", 0.5288, 0.1441, 0.0928], ["O", "2i", 0.4577, 0.5167, 0.2312], ["O", "2i", 0.4517, -0.0278, 0.2661], ["O", "2i", 0.5351, 0.3661, 0.4104], ["O", "2i", 0.4584, 0.3042, 0.9269], ["O", "2i", 0.5436, 0.8056, 0.4302]], "relaxed_in": "r²SCAN", "starting_structure": "a calculated one from the Materials Project"}, "ground_state": {"method": "r²SCAN", "program": "dft", "energy_above_hull_meV_per_atom": 25, "magnetic_order": "antiferromagnetic", "kind_of_order_is_decided_in_this_method": false}, "notes_on_the_results": {"notes": ["In the calculated order, spins are opposed in all of the Gd2–Gd2 pairs at 3.74 Å and in all of the Gd1–Gd1 pairs at 3.79 Å. An element's sites are numbered as they come in the structure. The real crystal's pattern can be another.", "It isn't an altermagnet, since an inversion takes one spin's atoms to the other's, which makes the two spins' bands the same at every k-point. None of the orders that were searched is one.", "The remaining notes are on the crystal's structure and ground state.", "The crystal's relaxation moved far from the starting structure.", "The crystal lies 25 meV per atom above another structure of this formula, one from the Materials Project in space group P2_1/m.", "The magnetic order is undecided, since the lowest states are too close to rank with confidence."]}}